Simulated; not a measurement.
{"formula": "Zr2Ni2InSb", "space_group": "Pm", "property": "Bader charges", "method": {"name": "r²SCAN, with Bader's analysis of the density", "program": "our DFT code", "known_error": "In our tests on over 100 crystals, our DFT code's and VASP's mean charges of an element differed by 0.01 e in the median, and by about 0.3 e at most, in perchlorates, where our DFT code's match a calculation with all the electrons."}, "notes": ["Sites are numbered by element in the order of the structure's list, and are given only where an element's atoms differ by 0.05 e or more.", "A Bader charge is not an oxidation state: in a salt it's usually smaller, and in an alloy it also counts how the atoms share the space.", "Our own script averages the atoms' charges, and gives any maximum of the density on a bond between two like atoms of a non-metal or metalloid to those atoms.", "The values leave out spin–orbit coupling.", "The remaining notes are on the crystal's structure and ground state.", "In an intermetallic compound, boride, carbide or silicide of a transition metal, the gap in r²SCAN can be too wide as well as too narrow."], "caution": "The crystal's structure or ground state is in some doubt; see the notes after the results.", "structure": {"cell": {"a": 10.586, "b": 4.327, "c": 10.586, "beta": 109.49}, "sites": [["Zr", "1a", 0, 0, 0], ["Zr", "1a", 0.2359, 0, 0.7529], ["Zr", "1a", 0.4903, 0, 0.4993], ["Zr", "1a", 0.7424, 0, 0.2448], ["Zr", "1b", 0.1195, 0.5, 0.3766], ["Zr", "1b", 0.3633, 0.5, 0.1222], ["Zr", "1b", 0.6144, 0.5, 0.8781], ["Zr", "1b", 0.8707, 0.5, 0.6198], ["Ni", "1a", 0.2496, 0, 0.5067], ["Ni", "1a", 0.4988, 0, 0.257], ["Ni", "1a", 0.7463, 0, 0.9983], ["Ni", "1a", 0.9857, 0, 0.7461], ["Ni", "1b", 0.1152, 0.5, 0.1258], ["Ni", "1b", 0.3673, 0.5, 0.872], ["Ni", "1b", 0.6157, 0.5, 0.6239], ["Ni", "1b", 0.8617, 0.5, 0.3655], ["In", "1a", 0.2433, 0, 0.2517], ["In", "1a", 0.49, 0, 0.0003], ["In", "1a", 0.9923, 0, 0.4958], ["In", "1b", 0.1145, 0.5, 0.8731], ["Sb", "1a", 0.744, 0, 0.7498], ["Sb", "1b", 0.366, 0.5, 0.6285], ["Sb", "1b", 0.6173, 0.5, 0.3726], ["Sb", "1b", 0.8713, 0.5, 0.1226]], "relaxed_in": "r²SCAN", "starting_structure": "a calculated one from the Open Quantum Materials Database"}, "values": {"mean_charges_e": {"Zr": 1.54, "Ni": -1.08, "In": -0.33, "Sb": -0.59}, "charges_of_unlike_sites_e": {"Ni1": -1.08, "Ni2": -1.07, "Ni3": -0.98, "Ni4": -1.2, "Ni5": -1.2, "Ni6": -1.19, "Ni7": -0.86, "Ni8": -1.09}, "mean_basin_volumes_Å3": {"Zr": 15.2, "Ni": 17.2, "In": 23.1, "Sb": 26.3}}, "ground_state": {"method": "r²SCAN", "program": "our DFT code", "energy_above_hull_meV_per_atom": 18, "magnetic_order": "none"}, "notes_on_the_results": {"notes": ["The remaining notes are on the crystal's structure and ground state.", "The crystal lies 18 meV per atom above another structure of this formula, one from OQMD in space group I-42d.", "The ground state's band edges weren't searched for again with spin–orbit coupling, so its gap with that may be too wide."]}, "run_times": {"this_property": ["Our DFT code, r²SCAN single point with Bader charges (24 atoms, 84 k-points): 49 s on 16 vCPUs (AMD EPYC)."]}}